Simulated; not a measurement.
{"formula": "ScSb3Te6", "space_group": "R-3m", "property": "spin–orbit splittings at the band edges", "method": {"name": "r²SCAN with spin–orbit coupling", "program": "dft", "known_error": "In our tests on 11 semiconductors with no atom heavier than tellurium, r²SCAN's split-off energies were typically 5% under the measured ones (in Carrier and Wei, arXiv:cond-mat/0403409), while its gaps are usually too narrow, and its spin splittings have had only one test against measurement (Sakano et al., arXiv:1205.3005)."}, "notes": ["The bands, and so the gap, were made self-consistent with spin–orbit coupling, with no atom moved.", "The crystal has an inversion, which with time reversal keeps every level twofold, so no band's spins are split.", "Coordinates of k are in the reciprocal axes of the conventional cell.", "The remaining notes are on the crystal's structure and ground state.", "Without spin–orbit coupling, a narrow gap in r²SCAN+rVV10 of a compound of Sb, Te, Hg or Tl can be too wide as well as too narrow."], "values": {"r²SCAN_gap_without_the_coupling_eV": 0.71, "r²SCAN_gap_with_the_coupling_eV": 0.63, "valence_top_at": "zone-boundary point k = (0, 0.5, 1)", "conduction_bottom_at": "Γ", "valence_spin_splitting_meV": 0, "valence_spin_splitting_coefficient_α_eV_Å": 0, "conduction_spin_splitting_meV": 0, "conduction_spin_splitting_coefficient_α_eV_Å": 0}, "structure": {"cell": {"a": 8.486, "c": 31.159}, "sites": [["Sc", "6c", 0, 0, 0.3897], ["Sb", "18h", 0.166, 0.834, 0.9348], ["Te", "3a", 0, 0, 0], ["Te", "6c", 0, 0, 0.2133], ["Te", "9e", 0.5, 0, 0], ["Te", "18h", 0.1575, 0.8425, 0.5524]], "relaxed_in": "r²SCAN+rVV10", "starting_structure": "an ordered model of a disordered alloy, made by putting other elements into a structure from the Materials Project or the Crystallography Open Database and relaxing it with the learned potential PET-OMat"}, "ground_state": {"method": "r²SCAN+rVV10", "program": "dft", "energy_above_hull_meV_per_atom": 8, "magnetic_order": "none"}, "notes_on_the_results": {"notes": ["Without the coupling, neither edge is a threefold level that lies clear of the other bands, so no split-off energy is given."]}, "run_times": {"this_property": ["r²SCAN single point (20 atoms, 16 k-points): 10 s on 4 vCPUs (AMD EPYC).", "r²SCAN single point (20 atoms, 108 k-points): 12 s on 16 vCPUs (AMD EPYC).", "r²SCAN single point with band energies, 2 runs (20 atoms, 49 k-points): 12 s (bands at 19 k-points) and 15 s (bands at 39 k-points) on 16 vCPUs (AMD EPYC).", "r²SCAN+SOC single point with band energies (20 atoms, 25 k-points, with a search for the band edges over many further k-points): 45 s on 16 vCPUs (AMD EPYC).", "Together these used 23 vCPU-minutes."]}}